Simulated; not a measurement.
{"formula": "Ca3Pd9AuB2", "space_group": "P-3m1", "property": "optical response and colour of a metal", "method": {"name": "r²SCAN", "program": "dft", "known_error": "In our tests on 21 metals, its reflectance near 633 nm missed the measured one by 4 percentage points in the median, but by 19 to 28 in copper, TiN and AuAl₂, and in an earlier test by 38 in VN."}, "notes": ["The spectrum is that of independent particles, without local fields or spin–orbit coupling. The free electrons' damping isn't calculated, but taken as 0.1 eV. The transitions between bands are smeared by 0.1 eV, and their lifetimes, which would smooth peaks and dips, are left out.", "A reflectance is a flat surface's at normal incidence, and the colour is that of its mirror reflection in daylight. They and ε are means over polarisations. The film is free-standing and has that mean ε, and the sunlight is AM1.5G. The sphere is far smaller than the wavelength, and a value for a range is a mean over photon energy.", "The lowest plasmon is taken as the first energy at which ε₁ rises through zero with an ε₂ under 2, or under 5 if that zero is sharp."], "structure": {"cell": {"a": 5.752, "c": 9.21}, "sites": [["Ca", "1a", 0, 0, 0], ["Ca", "2d", "1/3", "2/3", 0.3842], ["Pd", "3e", 0.5, 0, 0], ["Pd", "6i", 0.1637, 0.8363, 0.7322], ["Au", "1b", 0, 0, 0.5], ["B", "2d", "1/3", "2/3", 0.854]], "relaxed_in": "r²SCAN", "starting_structure": "a calculated one from the Alexandria database"}, "values": {"unscreened_plasma_energy_of_free_electrons_eV": 3.57, "least_unscreened_plasma_energy_over_polarisations_eV": 3.05, "polarisation_of_plasmon_and_onset": "along c", "lowest_plasmon_eV": null, "interband_onset_eV": null, "reflectance_percent": {"450 nm": 56, "550 nm": 58, "633 nm": 59, "650 nm": 59}, "permittivity_at_633_nm": {"ε1": -3.8, "ε2": 23}, "interband_ε2": {"0.5 eV": 29, "0.75 eV": 30, "1 eV": 24, "1.25 eV": 23, "1.5 eV": 29, "2 eV": 22, "3 eV": 8.6, "5 eV": 4.4}, "plasmonic_quality_−ε1/ε2_at_633_nm": 0.17, "colour_CIELAB": {"L*": 81, "a*": 0, "b*": 3, "C*": 3}, "sunlight_absorbed_by_an_opaque_piece_percent": 42, "daylight_through_a_10_nm_film_percent": 24, "width_of_hyperbolic_range_eV": 0.0, "absorption_of_a_small_sphere_in_water_um2_per_um3": {"400 to 700 nm": 20, "700 to 1350 nm": 4.7}, "mean_interband_ε2_from_800_to_2500_nm": 27}, "ground_state": {"method": "r²SCAN", "program": "dft", "energy_above_hull_meV_per_atom": 94, "magnetic_order": "none"}, "notes_on_the_results": {"notes": ["The free electrons' plasma energy is 3.57 eV (3.1 across c and 4.4 along c). The plasmon is given for light polarised along c, where the crystal conducts best. That polarisation's ε₁ first rises through zero at 5.59 eV, but with an ε₂ of 3.5 that is too damped to count as a plasmon. With such a loss a zero counts only if its width is under a fifth of its energy, and this one's width is 2.23 eV. That polarisation has no plasmon up to 24 eV.", "Up to 8 eV, the mean ε₂ of the transitions between bands has a local peak of 29 at 1.5 eV. For light polarised along c, the ε₂ of the transitions between bands is already over 1 at 0.3 eV, the lowest energy that is looked at, so no onset is given.", "At 633 nm, depending on the polarisation, it reflects 61% across c and 55% along c, a contrast of 6 points.", "The absorption of a small sphere of it in water has no strong, clear peak between 0.5 and 5 eV, but rises to 75 μm² per μm³ by 5 eV. The sphere's plasmon needs ε₁ near −3.5 and a small ε₂.", "From 0.60 eV to 1.79 eV, ε₁ is negative for one polarisation and positive for another, and that is the widest of several such stretches. But to count as hyperbolic it has to be larger in size than ε₂ in both, and no such range is 0.05 eV wide. Within that stretch it comes nearest at 1.13 eV, where ε is 15 + 22i across c and −15 + 22i along c."]}, "run_times": {"this_property": ["r²SCAN single point with independent-particle optics (15 atoms, 288 k-points, 249 bands, k·p interpolation between the k-points): 8.0 min on 4 vCPUs (Intel Xeon)."]}}